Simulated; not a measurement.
{"formula": "Cs2CdNiF6", "space_group": "Fm-3m", "property": "relaxed structure and formation energy", "method": {"name": "r²SCAN+U (U = 2.4 eV on Ni)", "program": "dft", "known_error": "On oxides and halides with a U in our tests, it missed measured formation enthalpies by 0.03 eV per atom and volumes by 1% on average. Its competing phases and elements may have used any of our builds. Put on one zero, their energies agreed within 0.13 meV per atom in nine of ten, but about one magnetic run in fifty ended in another state."}, "notes": ["A learned potential took the relaxation's first steps, and DFT finished it. No distortion of lower symmetry was looked for, except any that an order of spins or orbitals brings, so the crystal may be unstable against one.", "The hull is built from a list of measured and predicted phases of these elements, in the same method. Most of those were relaxed by a learned potential and then loosely by DFT, which in a few left the potential's cell as it was.", "The energies of the metals with a U, and of O₂, F₂ and Cl₂, each have a shift that is fitted to measured formation enthalpies.", "In our tests on fluorides of Cr and Co, the method favoured the metal's higher valence by about 0.2 eV per metal atom, which bears on the energy above the hull.", "The formation energy is relative to bcc Cs, hcp Cd, Ni's fitted energy and F₂'s fitted energy.", "Our list of phases has no other structure of this formula, so none was compared.", "Its gap is called direct or indirect in the zone of the magnetic cell, which is twice as large as the crystal's primitive cell and folds its bands.", "In our tests on five chlorides and bromides, the gap in r²SCAN with a U was up to 1.5 eV too narrow. We have tested no fluoride, whose gap may be several eV too narrow.", "r²SCAN+U can choose the wrong magnetic order, or give one to a crystal that really has none."], "structure": {"cell": {"a": 8.641}, "sites": [["Cs", "8c", 0.25, 0.25, 0.25], ["Cd", "4a", 0, 0, 0], ["Ni", "4b", 0.5, 0.5, 0.5], ["F", "24e", 0.2624, 0, 0]], "relaxed_in": "r²SCAN+U (U = 2.4 eV on Ni)", "before_relaxation": {"source": "a calculated one from the Alexandria database", "space_group": "Fm-3m", "cell": {"a": 8.77}, "sites": [["Cs", "8c", 0.25, 0.25, 0.25], ["Cd", "4a", 0, 0, 0], ["Ni", "4b", 0.5, 0.5, 0.5], ["F", "24e", 0.2627, 0, 0]]}}, "values": {"formation_energy_eV_per_atom": -2.672, "energy_above_hull_meV_per_atom": 17, "band_gap_eV": 4.46, "gap_is_direct": true, "least_direct_gap_eV": 4.46, "density_g_per_cm3": 5.67, "volume_Å3_per_atom": 16.13, "magnetic_order": "antiferromagnetic", "kind_of_order_is_decided_in_this_method": true, "net_moment_μB_per_formula_unit": 0.0, "dimensions_of_bonding": 3, "is_polar": false, "nearest_neighbours_Å": {"Ni–F": 2.05, "Cd–F": 2.27, "Cs–F": 3.06}, "neighbours": {"Cs": "12 F at 3.06 Å [CsF₁₂ cuboctahedron]", "Cd": "6 F at 2.27 Å [CdF₆ octahedron]", "Ni": "6 F at 2.05 Å [NiF₆ octahedron]", "F": "1 Ni at 2.05 Å, 1 Cd at 2.27 Å (Ni–F–Cd 180°) and 4 Cs at 3.06 Å"}, "shortest_distances_of_other_pairs_Å": {"Cs–Cd": 3.74, "Cs–Ni": 3.74}, "lowest_mixture_of_other_formulas": [{"formula": "Cs4CdNi3F12", "space_group": "R-3m", "share_of_atoms": 0.667, "formation_energy_eV_per_atom": -2.662, "structure_is_from": "the Materials Project"}, {"formula": "CsCdF3", "space_group": "Pm-3m", "share_of_atoms": 0.333, "formation_energy_eV_per_atom": -2.742, "structure_is_from": "the Materials Project"}], "energy_above_that_mixture_meV_per_atom": 17}, "notes_on_the_results": {"notes": ["Through its 6 F, Cd shares corners with 6 Ni. Through its 6 F, Ni shares corners with 6 Cd. That count leaves out Cs.", "Occupations of the d shells' natural orbitals, out of 1 for each spin, with U = 2.4 eV on Ni: Ni, majority 1.00 × 5 and minority 1.00 × 3, 0.10 × 2."]}, "run_times": {"relaxation_and_ground_state": ["The learned potential PET-OMat, first guess at the structure, which DFT may not use (10 atoms): 6 s on 4 vCPUs (Intel Xeon).", "r²SCAN+U single point, 7 runs: from 6 s (10 atoms, 4×4×4 k-mesh, light settings) to 31 s (20 atoms, 108 k-points, spin-polarised) on 4 vCPUs (Intel Xeon), summing to 94 s.", "r²SCAN+U relaxation (10 atoms, 4×4×4 k-mesh, spin-polarised, 5 steps): 20 s on 4 vCPUs (Intel Xeon).", "r²SCAN+U single point with band energies, 2 runs (20 atoms, 108 k-points, spin-polarised): 6 s (bands at 12 k-points) and 19 s (bands at 43 k-points) on 16 vCPUs.", "Together these used 15 vCPU-minutes."]}}